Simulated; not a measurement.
{"formula": "Sr2Ti2Sb2OF2", "space_group": "I4/mmm", "property": "core-level shift in X-ray photoemission", "of": {"line": "F 1s", "reference": "LiF, in space group 225"}, "method": {"name": "r²SCAN without spin–orbit coupling, with a core electron lifted to the Fermi level on one atom in a supercell of 108 atoms, and the valence electrons relaxed (ΔSCF). Our own script subtracts the reference crystal's result", "program": "VASP 6.6.1, with our DFT code and pydefect 0.10.1 for a charged supercell's images", "known_error": "We have set no line of F against a measurement. Counted from the valence band's top, O's line in four ionic oxides came out 1.1 to 1.4 eV too high in our tests, and any such error in the reference's line makes this shift too low."}, "notes": ["The spins were started in the crystal's antiferromagnetic order. The reference, LiF, is calculated with no moments allowed, so any shift includes what the moments themselves do.", "The reference is counted from its valence band's top, so the shift is higher than it would be from its Fermi level, by up to its gap. The reference's hole is corrected for its periodic images, and that is subtracted with it.", "A positive shift is a higher binding energy than the reference's. The initial-state part is from the level's depth in the ground state, and the screening part is positive where the hole is screened less well than in the reference. Satellites, vibrations and surfaces are left out.", "The level's depth is from the crystal's own cell, and the screening part from two runs of the supercell with the same settings, with the hole and without. There the hole's atom is a species of its own, and the others may have softer PAW files.", "The reference was calculated at its measured structure.", "The remaining notes are on the crystal's structure and ground state.", "Without a U, r²SCAN can turn an insulating oxide or halide with moments into a metal.", "r²SCAN can give a metal moments that are too large, or that the real one lacks, and can choose the wrong order."], "caution": "Some of these results are doubtful; see the notes after them.", "values": {"binding_energy_shift_eV": 4.04, "initial_state_part_eV": 5.75, "screening_part_eV": -1.71, "counted_from": "the Fermi level", "reference_counted_from": "the valence band's top"}, "structure": {"cell": {"a": 4.118, "c": 20.983}, "sites": [["Sr", "4e", 0, 0, 0.1838], ["Ti", "4c", 0, 0.5, 0], ["Sb", "4e", 0, 0, 0.4041], ["O", "2a", 0, 0, 0], ["F", "4d", 0, 0.5, 0.25]], "relaxed_in": "r²SCAN", "starting_structure": "a calculated one from the Materials Project"}, "ground_state": {"method": "r²SCAN", "program": "our DFT code", "energy_above_hull_meV_per_atom": 0, "magnetic_order": "antiferromagnetic"}, "notes_on_the_results": {"notes": ["Only the shift is given, since we have no measured line of the reference to set a scale.", "A magnetic oxide or halide that has no gap here may be a false metal, whose orbitals can rearrange throughout the supercell once the hole lowers the symmetry, and so make the hole too cheap. A cell of 54 atoms gives the same cost within 0.1 eV, which shows no sign of such a rearrangement. It doesn't tell whether the real crystal has a gap.", "The line of LiF is counted from r²SCAN's valence top, which usually lies too high in a salt. A metal has no such error to cancel that, so its energy here may be too low by 1 eV or more.", "The remaining notes are on the crystal's structure and ground state.", "In its magnetic order, a distortion strains the crystal by up to 0.6% and shifts atoms by up to 0.05 Å, which is averaged out in the structure that is given."]}, "run_times": {"this_property": ["Our DFT code, r²SCAN DFPT permittivity and Born charges with their ground state (2 atoms, 8×8×8 k-mesh, further k-points of its own for the field's response): 19 s on 4 vCPUs (Intel Xeon).", "pydefect, image-charge correction: 2 s on 4 vCPUs (AMD EPYC).", "Its runs, timed or not, include those on its reference."]}}